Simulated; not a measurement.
{"formula": "CdGeP2", "space_group": "I-42d", "property": "phonon-limited carrier mobility", "of": {"carriers": "electrons"}, "method": {"name": "Iterated Boltzmann equation with all phonons and electron–phonon matrix elements in PBEsol at the structure given, dipoles and quadrupoles included, on bands that our own script fitted to HSE06's, without spin–orbit coupling", "program": "ABINIT 10.8.3, and our DFT code for HSE06's bands", "known_error": "It leaves out defects, dopants and two-phonon scattering, and in our tests on ten mobilities it gave 0.7 to 3.2 times the measured value, and typically 1.7 times."}, "notes": ["The conductivity mass is the harmonic mean over three axes.", "Values without an axis are means over directions.", "The acoustic phonons' share is that of the resistivity's mean over directions, on the coarser mesh of wavevectors.", "The remaining notes are on the crystal's structure and ground state.", "The gap in r²SCAN is typically 20 to 30% too narrow, by our tests."], "caution": "Some of these results are doubtful; see the notes after them.", "structure": {"cell": {"a": 5.76, "c": 10.828}, "sites": [["Cd", "4a", 0, 0, 0], ["Ge", "4b", 0, 0, 0.5], ["P", "8d", 0.2834, 0.25, 0.125]], "relaxed_in": "r²SCAN", "starting_structure": "a measured one from the Crystallography Open Database"}, "values": {"drift_mobility_300K_cm2_per_V_s": 3400, "drift_mobility_by_axis_300K_cm2_per_V_s": {"a": 3200, "c": 3800}, "weighted_mobility_300K_cm2_per_V_s": 130, "diffusion_coefficient_300K_cm2_per_s": 88, "momentum_relaxation_time_300K_fs": 240, "acoustic_branches_share_of_resistance_to_nearest_5_percent": 5, "conductivity_mass_300K_in_electron_masses": 0.12, "conductivity_mass_by_axis_300K_in_electron_masses": {"a": 0.13, "c": 0.11}, "density_of_states_mass_of_all_valleys_300K_in_electron_masses": 0.11, "effective_density_of_states_300K_1e19_per_cm3": 0.096, "modelled_seebeck_coefficient_at_1e18_per_cm3_300K_microvolt_per_K": -180, "modelled_highest_power_factor_300K_microwatt_per_cm_K2": 17, "electronic_permittivity": 10.2, "static_permittivity": 12.6, "highest_phonon_energy_meV": 48}, "ground_state": {"method": "r²SCAN", "program": "our DFT code", "energy_above_hull_meV_per_atom": 0, "magnetic_order": "none"}, "notes_on_the_results": {"notes": ["The electrons lie in one valley at Γ. The band's next minimum is 0.28 eV further from the gap, in two valleys at the zone-boundary point k = (0.5, 0.5, 0) in the cell's reciprocal vectors.", "The permittivities are PBEsol's, with its gap widened by 0.93 eV, as much as HSE06 widens it between PBEsol's edges. 1/ε∞ − 1/ε₀, together with the polar phonons' energy, sets how strongly those of long wavelength scatter. At shorter wavelengths the scattering keeps more of PBEsol's own screening.", "The Seebeck coefficient and the power factor are from a model with these carriers alone, in which the conductivity is a power of the energy, fitted to the Boltzmann equation's solution. The power factor is the highest within the doping that the model covers, at about 10¹⁸ per cm³. The model leaves out scattering by dopants, screening by their carriers, and phonon drag. In our tests on 19 samples of seven crystals, within the doping that it covers, it gave 0.3 to 1.4 times the measured Seebeck coefficients, and typically 0.8 times. It gave 1.2 to 6 times four measured power factors. With a third as many wavevectors the power factor is 11% higher.", "With PBEsol's own bands (conductivity mass 0.084 mₑ) and electronic permittivity (12.7), the mobility would be about 2.4 times as high. With a third as many wavevectors for the carriers, the mobility is 15% higher, so a finer mesh would probably lower it further. That is for the mean. The coarser mesh gives 3,700 in the basal plane and 4,400 along c.", "PBEsol's direct gap at the edge is only 0.75 eV, so it mixes the valence and conduction states too much, which tends to make the mobility too high."]}, "run_times": {"this_property": ["ABINIT, PBEsol search for band valleys with its ground state (8 atoms): 8.1 min on 32 vCPUs (Intel Xeon).", "ABINIT, PBEsol DFPT electron–phonon coupling with its ground state and iterative Boltzmann mobilities (8 atoms, 3×3×3 q-mesh, k-meshes up to 84×84×84 near the band edge): 2.0 h on 60 vCPUs (AMD EPYC)."]}}